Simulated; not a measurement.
{"formula": "TiCo3", "space_group": "P6_3/mmc", "property": "magnetic ground state among collinear orders", "method": {"name": "r²SCAN", "program": "dft", "known_error": "On metals of V to Ni other than oxides and halides in our tests, it told rightly whether a magnet has a net moment or is an antiferromagnet in 82 of 96, made strong magnets' net moments 14% too large on average, and gave moments to 13 of 22 that have no magnetic order. Its competing phases and elements may have used any of our builds. Put on one zero, their energies agreed within 0.13 meV per atom in nine of ten, but about one magnetic run in fifty ended in another state."}, "notes": ["The moments are spins alone, and a site's is that within a sphere whose radius is about 0.4 of its atom's shortest bond.", "Moments that are too large can reverse the polarisation's sign, as they do in iron.", "r²SCAN puts the magnetic metals Cr, Fe and Co too low in energy beside many of their compounds, so one that has been made can seem unstable, most of all where that element is among its competing phases.", "In our tests r²SCAN made most magnetic metals' net moments too large, a few by over half. A weak moment can be several times too large, and even a large one may not be real."], "caution": "Some of these results are doubtful; see the notes after them.", "values": {"magnetic_order": "ferrimagnetic", "kind_of_order_is_decided_in_this_method": true, "net_moment_μB_per_formula_unit": 3.19, "magnetisation_T": 0.8, "site_moments_μB": {"Ti": -0.6, "Co": 1.44}, "spin_polarisation_at_fermi_level_percent": -80, "list_of_orders": [{"order": "the ground state's order (spins opposed in none of the Co–Co pairs at 2.44 Å, all of the Co–Ti pairs at 2.52 Å, none of the Co–Co pairs at 2.55 Å and none at 3.53 Å)", "energy_meV_per_magnetic_atom": 0}, {"order": "spins opposed in none of the Co–Co pairs at 2.44 Å, 2/3 of the Co–Ti pairs at 2.52 Å, none of the Co–Co pairs at 2.55 Å and none at 3.53 Å (0.2 μB on Ti)", "energy_meV_per_magnetic_atom": 48}, {"order": "spins opposed in 2/3 of the Co–Co pairs at 2.44 Å, 2/3 of the Co–Ti pairs at 2.52 Å, 1/3 of the Co–Co pairs at 2.55 Å and all at 3.53 Å (0.3 μB on Ti)", "energy_meV_per_magnetic_atom": 70}]}, "structure": {"cell": {"a": 5.036, "c": 4.24}, "sites": [["Ti", "2c", "1/3", "2/3", 0.25], ["Co", "6h", 0.8382, 0.6764, 0.25]], "relaxed_in": "r²SCAN", "starting_structure": "a calculated one from the Open Quantum Materials Database"}, "ground_state": {"method": "r²SCAN", "program": "dft", "energy_above_hull_meV_per_atom": 97}, "notes_on_the_results": {"notes": ["By their coarse meshes of k-points, the list's energies can be several meV off.", "The polarisation is averaged over about 0.1 eV, and is negative since it favours the minority spin.", "Another structure of this formula, a measured one (COD 1523987) in space group Pm-3m, lies 53 meV per atom below the crystal.", "This is the lowest state found from 31 collinear starts. The list's distances and energies, per Co, are from rougher runs with fewer k-points, on the structure relaxed from parallel spins. Some spins of a parallel start turned over by themselves, so there is no relaxed parallel state to compare with. The list leaves out further states, from +77 up."]}}